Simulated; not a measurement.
{"material": "amorphous SiO₂/largely crystalline HfO₂ with an oxide layer of 50% Ca and 50% Sr", "family": "dipole layers between amorphous silica and largely crystalline hafnia", "design": {"dopant": "Sr", "codopant": "Ca", "share": 50}, "added_cations_1e14_per_cm2": {"Ca": 3.63, "Sr": 3.63}, "method": "Learned potentials made this structure. NEP89 quenched the two films, and PET-MAD relaxed them, and then, with every mass set to 25 u, melted the middle of the stack at 5000 K, held it at 3200 K for 4.5 ps, cooled it to 1400 K in 9 ps and then to 100 K, and relaxed it. r²SCAN at 500 eV (PAW, Γ point, dipole correction) then relaxed it for up to 12 steps, towards 0.12 eV/Å. Atoms tagged 0 stayed where the potentials put them, and those tagged 2 moved as one body. The undoped stacks' and crystalline oxides' values were calculated beforehand in the DFT code, with the same PAW files. A threshold shift is the vacuum step of a blank, which is the same stack with a layer of HfO₂, less this stack's.", "check_against_measurements": "This method missed its check: for six elements, differences between mean shifts were 0.32 V off, where 0.25 was allowed and predicting no change gives 0.44. That supports a large change's direction, and not its size. The other quantities are unchecked. No measured shift was compared for Ca. Measured with Sr alone, in other stacks: the most negative of five caps of unknown dose (Kirsch et al., Applied Physics Letters, 2008), whose shifts were 0.25 to 0.6 V in size (Sivasubramani et al., VLSI Symposium 2007).", "limits": "There is no silicon channel, gate metal or fixed charge, and the layer was put at the interface by hand. The potentials have no explicit long-range electrostatics. PET-MAD's energies favour large dipoles more than r²SCAN's do, so it probably exaggerates differences between layers. The slab's free faces can set its gap. The melt's height is fixed by an assumed volume for each oxide, which the added thickness mostly repeats.", "note": "This is one small glass. Its step scatters from glass to glass by 0.6 to 1.2 V, depending on the layer, so only the mean of many is a prediction. A state's shares are as the DFT code divides it among the atoms, and another division would give other shares.", "zero_of_the_shifts": "The blank only adds HfO₂ to HfO₂, which should shift nothing, yet its vacuum step lies 0.26 ± 0.05 V from that of the stack with no layer, for an unknown cause. So the zero of these shifts is unsure by about that much, and those from the blank were mostly more negative than the measured ones.", "threshold_shift_of_all_cells_V": {"mean": -1.178, "standard_error": 0.075, "cells": 127, "mean_from_the_stack_with_no_layer": -0.917}, "r2SCAN": {"vacuum_step_hafnia_less_silica_eV": -0.593, "slab_gap_eV": 4.03, "highest_filled_state_shares": {"Si": 0.01, "O": 0.95, "Hf": 0.03, "Ca": 0.0, "Sr": 0.0}, "lowest_empty_state_shares": {"Si": 0.0, "O": 0.39, "Hf": 0.61, "Ca": 0.0, "Sr": 0.0}, "threshold_shift_V": -0.887, "largest_force_left_eV_per_angstrom": 0.061, "dopants": {"Ca": {"effective_coordination_number": 4.67, "oxygen_bond_angstrom": 2.349, "share_of_its_oxygens_on_Si": 0.55, "share_of_its_oxygens_on_Hf": 0.55}, "Sr": {"effective_coordination_number": 4.59, "oxygen_bond_angstrom": 2.542, "share_of_its_oxygens_on_Si": 0.47, "share_of_its_oxygens_on_Hf": 0.68}}, "Si_O_Si_bridges": 41, "oxygens_on_one_Si": 14, "O_O_bonds": 0}, "structure_from_the_learned_potentials": {"cell_angstrom": [10.5, 10.5, 29.0], "elements": "Si O Si O O O O O O Si O O Si O O O Si O O O Si O O O Si O O O O O Si O Si Si Si Si Si Si O O O O O Si Si O O O Si O O Si O Si Si O O Si O Si O O O O Si O O O O O Si O O Hf O O O O O O O O Hf Hf O Hf O O Hf O O O O O O O O O Hf Hf Hf Hf Hf Hf Hf O Hf O O O O O Hf Hf Hf Hf O O O Hf O O O Hf O O O Hf O O O O O Hf Hf O O O O Hf O Hf O O Ca Sr O Ca Sr O O O Sr O Ca Ca Sr O O O", "tags": "0010100110000100011111110000010100001110001101101101011001100100011011102112212211121121212121122212121112211112112122112222112222121221121212211111111111111111", "positions_angstrom": [[4.132, 8.754, 6.017], [2.688, 8.373, 5.315], [0.89, 6.868, 14.467], [7.721, 10.191, 6.378], [7.825, 7.429, 10.019], [3.812, 10.216, 6.625], [1.936, 1.716, 6.136], [6.314, 1.349, 10.434], [7.205, 10.44, 12.604], [5.612, 3.394, 6.729], [0.353, 2.418, 8.225], [10.269, 0.332, 6.732], [8.254, 7.881, 8.553], [9.168, 2.915, 10.393], [8.756, 3.938, 7.988], [3.432, 5.638, 8.435], [9.342, 2.672, 8.819], [4.781, 1.175, 12.712], [5.316, 9.456, 11.204], [8.175, 3.454, 12.719], [3.809, 9.036, 10.786], [4.163, 2.641, 10.325], [6.684, 3.926, 10.629], [1.859, 6.407, 10.443], [0.407, 1.832, 6.687], [3.043, 1.366, 8.405], [9.001, 9.326, 8.535], [4.945, 4.82, 6.306], [0.233, 7.231, 5.637], [1.222, 6.561, 12.915], [9.237, 6.753, 6.075], [3.638, 8.014, 9.564], [8.638, 3.799, 6.361], [2.546, 6.866, 9.06], [3.883, 5.871, 6.88], [1.753, 7.31, 6.163], [2.508, 6.623, 11.961], [8.219, 4.011, 11.226], [5.738, 9.329, 14.674], [9.83, 2.774, 5.86], [2.514, 5.866, 5.985], [5.71, 3.415, 8.333], [10.209, 1.462, 13.624], [7.155, 10.028, 14.237], [7.04, 8.724, 6.159], [10.411, 3.232, 15.362], [7.529, 0.975, 14.905], [8.46, 1.379, 8.341], [5.742, 2.813, 9.878], [1.733, 2.038, 10.91], [4.424, 7.41, 6.905], [8.694, 7.098, 11.376], [5.634, 8.903, 5.355], [8.27, 7.278, 14.306], [0.831, 1.901, 14.796], [9.16, 6.843, 7.698], [8.917, 5.226, 5.648], [2.92, 1.507, 10.015], [8.926, 5.463, 11.165], [3.354, 1.25, 6.836], [6.888, 8.104, 7.681], [9.8, 8.214, 11.552], [7.098, 3.296, 6.064], [4.581, 2.198, 6.325], [8.854, 0.055, 7.491], [0.982, 0.652, 15.777], [3.044, 10.427, 10.512], [1.863, 7.658, 7.782], [7.717, 7.091, 12.746], [8.349, 8.915, 14.538], [5.84, 0.439, 11.771], [8.114, 7.74, 5.412], [9.143, 1.548, 23.63], [5.329, 8.55, 16.874], [7.482, 3.728, 15.541], [6.334, 1.546, 23.681], [9.144, 5.05, 23.628], [0.024, 8.103, 19.583], [1.404, 3.297, 21.869], [3.899, 8.546, 23.632], [1.468, 10.285, 18.529], [0.102, 5.343, 19.618], [3.267, 5.751, 16.706], [10.438, 10.295, 23.257], [1.547, 5.599, 15.302], [1.329, 3.318, 19.407], [3.894, 1.553, 23.626], [2.549, 4.912, 20.096], [7.771, 1.547, 22.158], [5.199, 9.042, 19.003], [3.935, 6.796, 21.672], [7.085, 3.538, 18.17], [9.149, 8.548, 23.631], [8.886, 5.853, 17.517], [2.683, 8.555, 20.083], [3.891, 5.05, 23.632], [6.333, 5.046, 23.682], [3.928, 3.304, 21.672], [0.185, 4.907, 16.891], [5.188, 6.797, 23.257], [8.627, 2.628, 14.41], [2.522, 5.048, 22.156], [8.638, 3.219, 19.454], [9.06, 6.721, 19.46], [1.767, 6.806, 19.409], [6.654, 3.297, 21.868], [10.44, 6.797, 23.253], [3.773, 9.883, 17.017], [2.29, 2.227, 14.221], [2.697, 1.81, 19.867], [6.742, 9.969, 17.128], [9.18, 3.296, 21.674], [6.909, 5.2, 16.853], [10.445, 10.36, 19.758], [7.77, 5.047, 22.157], [3.494, 10.31, 19.026], [9.183, 10.296, 21.673], [1.084, 5.048, 23.679], [7.863, 5.097, 20.09], [6.981, 10.214, 19.078], [1.083, 1.546, 23.685], [6.34, 8.548, 23.683], [6.657, 10.296, 21.865], [5.183, 3.297, 23.255], [4.898, 4.537, 16.771], [4.186, 7.204, 15.629], [6.659, 6.798, 21.871], [5.191, 10.295, 23.256], [1.407, 10.298, 21.869], [3.933, 10.294, 21.674], [7.673, 8.364, 20.011], [9.183, 6.798, 21.671], [1.981, 4.113, 17.592], [2.526, 8.548, 22.157], [2.52, 1.548, 22.158], [5.224, 1.049, 18.844], [10.448, 1.871, 19.986], [1.41, 6.799, 21.863], [3.598, 6.655, 18.4], [10.434, 3.296, 23.258], [7.668, 1.53, 20.036], [7.775, 8.547, 22.158], [1.09, 8.546, 23.68], [1.16, 6.68, 17.494], [3.228, 3.129, 12.477], [4.888, 3.272, 19.512], [10.08, 3.353, 18.07], [5.246, 7.033, 13.633], [3.009, 10.134, 14.634], [6.274, 6.91, 17.732], [3.182, 8.187, 12.087], [7.096, 6.555, 15.139], [5.921, 1.879, 16.549], [9.026, 10.231, 18.469], [0.283, 9.344, 16.762], [5.398, 7.068, 19.824], [10.103, 0.128, 11.604], [1.286, 8.337, 14.933], [3.663, 5.613, 12.425], [9.734, 6.632, 14.65]]}, "structure_after_r2SCAN": {"cell_angstrom": [10.5, 10.5, 29.0], "elements": "Si O Si O O O O O O Si O O Si O O O Si O O O Si O O O Si O O O O O Si O Si Si Si Si Si Si O O O O O Si Si O O O Si O O Si O Si Si O O Si O Si O O O O Si O O O O O Si O O Hf O O O O O O O O Hf Hf O Hf O O Hf O O O O O O O O O Hf Hf Hf Hf Hf Hf Hf O Hf O O O O O Hf Hf Hf Hf O O O Hf O O O Hf O O O Hf O O O O O Hf Hf O O O O Hf O Hf O O Ca Sr O Ca Sr O O O Sr O Ca Ca Sr O O O", "tags": "0010100110000100011111110000010100001110001101101101011001100100011011102112212211121121212121122212121112211112112122112222112222121221121212211111111111111111", "positions_angstrom": [[4.132, 8.754, 6.017], [2.688, 8.373, 5.315], [0.754, 6.944, 14.378], [7.721, 10.191, 6.378], [7.776, 7.415, 9.992], [3.812, 10.216, 6.625], [1.936, 1.716, 6.136], [6.28, 1.358, 10.4], [7.162, 10.476, 12.564], [5.612, 3.394, 6.729], [0.353, 2.418, 8.225], [10.269, 0.332, 6.732], [8.254, 7.881, 8.553], [9.142, 2.929, 10.385], [8.756, 3.938, 7.988], [3.432, 5.638, 8.435], [9.342, 2.672, 8.819], [4.746, 1.234, 12.67], [5.258, 9.482, 11.204], [8.075, 3.485, 12.682], [3.755, 9.064, 10.776], [4.138, 2.672, 10.305], [6.656, 3.955, 10.594], [1.806, 6.422, 10.408], [0.407, 1.832, 6.687], [3.043, 1.366, 8.405], [9.001, 9.326, 8.535], [4.945, 4.82, 6.306], [0.233, 7.231, 5.637], [1.091, 6.622, 12.831], [9.237, 6.753, 6.075], [3.624, 8.023, 9.563], [8.638, 3.799, 6.361], [2.546, 6.866, 9.06], [3.883, 5.871, 6.88], [1.753, 7.31, 6.163], [2.409, 6.661, 11.934], [8.184, 4.034, 11.198], [5.637, 9.376, 14.574], [9.83, 2.774, 5.86], [2.514, 5.866, 5.985], [5.71, 3.415, 8.333], [10.096, 1.548, 13.54], [7.064, 10.077, 14.199], [7.04, 8.724, 6.159], [10.299, 3.322, 15.271], [7.425, 1.025, 14.858], [8.46, 1.379, 8.341], [5.717, 2.828, 9.871], [1.703, 2.096, 10.875], [4.424, 7.41, 6.905], [8.64, 7.11, 11.351], [5.634, 8.903, 5.355], [8.152, 7.326, 14.247], [0.719, 1.995, 14.699], [9.16, 6.843, 7.698], [8.917, 5.226, 5.648], [2.894, 1.536, 10.009], [8.902, 5.48, 11.152], [3.354, 1.25, 6.836], [6.888, 8.104, 7.681], [9.733, 8.236, 11.507], [7.098, 3.296, 6.064], [4.581, 2.198, 6.325], [8.854, 0.055, 7.491], [0.853, 0.742, 15.674], [2.996, 10.454, 10.501], [1.863, 7.658, 7.782], [7.635, 7.137, 12.684], [8.252, 8.958, 14.505], [5.794, 0.47, 11.744], [8.114, 7.74, 5.412], [8.965, 1.678, 23.484], [5.152, 8.635, 16.789], [7.332, 3.814, 15.429], [6.156, 1.676, 23.534], [8.966, 5.18, 23.482], [-0.16, 8.223, 19.391], [1.226, 3.427, 21.723], [3.721, 8.677, 23.485], [1.285, 10.42, 18.398], [-0.072, 5.475, 19.457], [3.102, 5.849, 16.591], [10.26, 10.425, 23.111], [1.428, 5.68, 15.192], [1.156, 3.437, 19.28], [3.716, 1.683, 23.48], [2.374, 5.041, 19.954], [7.593, 1.678, 22.012], [5.022, 9.154, 18.891], [3.757, 6.926, 21.526], [6.916, 3.628, 18.04], [8.971, 8.679, 23.485], [8.722, 5.95, 17.379], [2.493, 8.688, 19.937], [3.713, 5.18, 23.486], [6.155, 5.176, 23.536], [3.75, 3.434, 21.526], [0.022, 5.004, 16.775], [5.01, 6.927, 23.111], [8.511, 2.687, 14.377], [2.344, 5.178, 22.01], [8.467, 3.335, 19.33], [8.87, 6.847, 19.31], [1.594, 6.936, 19.27], [6.476, 3.428, 21.722], [10.262, 6.927, 23.107], [3.606, 9.972, 16.891], [2.182, 2.31, 14.13], [2.528, 1.932, 19.727], [6.565, 10.054, 17.007], [9.002, 3.426, 21.528], [6.747, 5.289, 16.751], [10.265, 10.484, 19.626], [7.592, 5.178, 22.011], [3.306, 10.431, 18.892], [9.005, 10.426, 21.527], [0.906, 5.178, 23.533], [7.672, 5.224, 19.942], [6.807, 10.337, 18.948], [0.905, 1.676, 23.538], [6.162, 8.679, 23.537], [6.479, 10.426, 21.719], [5.005, 3.428, 23.109], [4.731, 4.625, 16.662], [4.044, 7.299, 15.514], [6.481, 6.929, 21.725], [5.013, 10.426, 23.11], [1.229, 10.428, 21.723], [3.755, 10.424, 21.528], [7.498, 8.493, 19.866], [9.005, 6.929, 21.525], [1.826, 4.213, 17.471], [2.348, 8.678, 22.011], [2.342, 1.678, 22.012], [5.041, 1.166, 18.688], [10.27, 1.992, 19.864], [1.232, 6.929, 21.717], [3.437, 6.787, 18.264], [10.256, 3.426, 23.111], [7.488, 1.652, 19.897], [7.597, 8.678, 22.012], [0.912, 8.676, 23.534], [1.012, 6.776, 17.35], [3.169, 3.204, 12.426], [4.698, 3.401, 19.359], [9.908, 3.465, 17.95], [5.126, 7.125, 13.554], [2.859, 10.208, 14.55], [6.128, 6.999, 17.637], [3.095, 8.219, 12.057], [6.95, 6.622, 15.047], [5.732, 1.981, 16.42], [8.852, 10.373, 18.326], [0.094, 9.452, 16.654], [5.231, 7.174, 19.705], [9.927, 0.134, 11.613], [1.119, 8.428, 14.811], [3.558, 5.654, 12.412], [9.608, 6.664, 14.584]]}, "run_times": ["melt and quench of 2 cells with the learned potential PET-MAD, 64 runs (160 atoms): 1,929 to 5,325 s each on 4 vCPUs (AMD EPYC, Intel Xeon).", "r²SCAN relaxation, 127 runs (160 atoms): 106 to 887 s each on 16 vCPUs (AMD EPYC, Intel Xeon).", "HSE06 single point, 4 runs (160 atoms): 398 to 723 s each on 16 vCPUs (AMD EPYC, Intel Xeon)."]}